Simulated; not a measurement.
{"formula": "CaZr(AsO4)2", "space_group": "C2/m", "property": "relaxed structure and formation energy", "method": {"name": "r²SCAN", "program": "dft", "known_error": "On oxides and halides in our tests, it missed measured formation enthalpies by 0.07 eV per atom and volumes by 1% on average. Its competing phases and elements may have used any of our builds. Put on one zero, their energies agreed within 0.13 meV per atom in nine of ten, but about one magnetic run in fifty ended in another state."}, "notes": ["A learned potential took the relaxation's first steps, and DFT finished it. No distortion of lower symmetry was looked for, except any that an order of spins or orbitals brings, so the crystal may be unstable against one.", "The hull is built from a list of measured and predicted phases of these elements, in the same method. Most of those were relaxed by a learned potential and then loosely by DFT, which in a few left the potential's cell as it was.", "In our tests the cohesive energies of 22 transition metals missed by 0.4 eV per atom on average, and a compound carries its elements' errors in proportion.", "A label such as O1 counts that element's sites, in the structure's order.", "Through its 6 O, Ca shares edges with 2 Zr, and corners with 6 As. Through its 6 O, Zr shares edges with 2 Ca, and corners with 6 As. Through its 4 O, As shares corners with 3 Ca and 3 Zr.", "Our list of phases has no other structure of this formula, so none was compared.", "The gap in r²SCAN is typically 20 to 30% too narrow, by our tests."], "structure": {"cell": {"a": 8.396, "b": 5.614, "c": 7.21, "beta": 89.86}, "sites": [["Ca", "2a", 0, 0, 0], ["Zr", "2c", 0, 0, 0.5], ["As", "4i", 0.3593, 0, 0.2604], ["O", "4i", 0.2388, 0, 0.4473], ["O", "4i", 0.2716, 0, 0.0571], ["O", "8j", 0.0247, 0.2507, 0.7185]], "relaxed_in": "r²SCAN", "before_relaxation": {"source": "a calculated one from the Alexandria database", "space_group": "C2/m", "cell": {"a": 8.608, "b": 5.683, "c": 7.324, "beta": 90.49}, "sites": [["Ca", "2a", 0, 0, 0], ["Zr", "2c", 0, 0, 0.5], ["As", "4i", 0.3548, 0, 0.2611], ["O", "4i", 0.235, 0, 0.447], ["O", "4i", 0.2658, 0, 0.0572], ["O", "8j", 0.0286, 0.25, 0.7182]]}}, "values": {"formation_energy_eV_per_atom": -2.35, "energy_above_hull_meV_per_atom": 36, "cohesive_energy_eV_per_atom": 5.37, "band_gap_eV": 3.73, "gap_is_direct": false, "least_direct_gap_eV": 3.79, "density_g_per_cm3": 4.0, "volume_Å3_per_atom": 14.16, "magnetic_order": "none", "dimensions_of_bonding": 3, "is_polar": false, "nearest_neighbours_Å": {"As–O": 1.64, "Zr–O": 2.04, "Ca–O": 2.32}, "neighbours": {"Ca": "6 O (2 at 2.32 and 4 at 2.48 Å) [CaO₆ octahedron, angles 69 to 111°]", "Zr": "6 O (2 at 2.04 and 4 at 2.12 Å) [ZrO₆ octahedron, angles 83 to 97°]", "As": "4 O (1 at 1.64, 1 at 1.68 and 2 at 1.71 Å) [AsO₄ tetrahedron, angles 106 to 116°]", "O1": "1 As at 1.68 Å and 1 Zr at 2.04 Å (As–O–Zr 138°)", "O2": "1 As at 1.64 Å and 1 Ca at 2.32 Å", "O3": "1 As at 1.71 Å, 1 Zr at 2.12 Å (As–O–Zr 132°) and 1 Ca at 2.48 Å"}, "shortest_distances_of_other_pairs_Å": {"Ca–Zr": 3.61}, "lowest_mixture_of_other_formulas": [{"formula": "CaAs2O6", "space_group": "P-31m", "share_of_atoms": 0.75, "formation_energy_eV_per_atom": -1.935, "structure_is_from": "the Materials Project"}, {"formula": "ZrO2", "space_group": "P2_1/c", "share_of_atoms": 0.25, "formation_energy_eV_per_atom": -3.742, "structure_is_from": "the Materials Project"}], "energy_above_that_mixture_meV_per_atom": 36}, "notes_on_the_results": {"notes": ["The formation energy is relative to fcc Ca, ω-Zr (lower in r²SCAN than its usual form), black As (not its usual form) and O₂ molecules.", "No moments survive from a start with parallel spins.", "The band gap is indirect, from Γ to the zone-boundary point k = (1, 0, 0). The least direct gap lies at the zone-boundary point k = (1, 0, 0). Here k is in the reciprocal axes of the conventional cell."]}, "run_times": {"relaxation_and_ground_state": ["The learned potential PET-MAD, first guess at the structure, which DFT may not use (12 atoms): 12 s on 4 vCPUs (AMD EPYC).", "r²SCAN single point, 2 runs (12 atoms): 12 s (48 k-points, spin-polarised) and 18 s (240 k-points) on 4 vCPUs (AMD EPYC).", "r²SCAN relaxation (12 atoms, 48 k-points, 6 steps): 13 s on 4 vCPUs (AMD EPYC).", "r²SCAN single point with band energies (12 atoms, 48 k-points, bands at 106 k-points): 7 s on 16 vCPUs (AMD EPYC).", "r²SCAN single point with band energies (12 atoms, 48 k-points, bands at 17 k-points): 9 s on 4 vCPUs (AMD EPYC).", "Together these used 6.1 vCPU-minutes."]}}